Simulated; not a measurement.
{"formula": "Sr2MnAsO6", "space_group": "I4/m", "property": "magnetic ground state among collinear orders", "method": {"name": "r²SCAN+U (U = 1.7 eV on Mn)", "program": "dft", "known_error": "On oxides and halides with a U in our tests, it told rightly whether a magnet has a net moment or is an antiferromagnet in 158 of 184, missed measured ordered moments by 0.3 μB on average, and gave an order to 10 of 11 that really have none. Its competing phases and elements may have used any of our builds. Put on one zero, their energies agreed within 0.13 meV per atom in nine of ten, but about one magnetic run in fifty ended in another state."}, "notes": ["The moments are spins alone, and a site's is that within a sphere whose radius is about 0.4 of its atom's shortest bond.", "In our tests on oxides, the gap in r²SCAN with a U missed measured ones by 0.5 eV on average, and was about as often too wide as too narrow."], "caution": "Some of these results are doubtful; see the notes after them.", "values": {"magnetic_order": "ferromagnetic", "kind_of_order_is_decided_in_this_method": true, "net_moment_μB_per_formula_unit": 4.0, "magnetisation_T": 0.41, "site_moments_μB": {"Mn": 3.33}, "list_of_orders": [{"order": "parallel spins", "energy_meV_per_magnetic_atom": 0}, {"order": "spins opposed in 1/4 of the Mn–Mn pairs at 5.34 Å and 1/4 at 5.52 Å", "energy_meV_per_magnetic_atom": 5.3}, {"order": "spins opposed in half of the Mn–Mn pairs at 5.34 Å and half at 5.52 Å", "energy_meV_per_magnetic_atom": 11.2}, {"order": "spins opposed in all of the Mn–Mn pairs at 5.34 Å and half at 5.52 Å", "energy_meV_per_magnetic_atom": 12.8}]}, "structure": {"cell": {"a": 5.341, "c": 8.052}, "sites": [["Sr", "4d", 0, 0.5, 0.25], ["Mn", "2a", 0, 0, 0], ["As", "2b", 0, 0, 0.5], ["O", "4e", 0, 0, 0.2766], ["O", "8h", 0.2251, 0.2824, 0]], "relaxed_in": "r²SCAN+U (U = 1.7 eV on Mn)", "starting_structure": "a calculated one from the Alexandria database"}, "ground_state": {"method": "r²SCAN+U", "program": "dft", "energy_above_hull_meV_per_atom": 99}, "notes_on_the_results": {"notes": ["By their coarse meshes of k-points, the list's energies can be several meV off.", "This is the lowest state found from five collinear starts. The list's distances and energies, per Mn, are from rougher runs with fewer k-points, on the structure relaxed from parallel spins. With the full k-points, and relaxed only where that promised a gain, the best other state of short period (spins opposed in half of the pairs at 5.34 Å and half at 5.52 Å) lies 11.3 meV per Mn higher. An order that turns over less often, as with two layers up and two down, or unevenly, as with one spin in four, lies closer to parallel spins, at +5.3 meV per Mn with the full k-points, but isn't counted as the best other state. The gap depends on the magnetic order: on the k-points of the final runs in r²SCAN+U, an order with opposed spins at +11.3 meV per Mn has a gap about 0.5 eV wider than the given order's. The list leaves out further states, from +20 up.", "The electrons with a U may settle in several states, and this is the lowest that a search found in this cell."]}}